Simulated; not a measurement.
{"formula": "CuPtSbSe3", "space_group": "P2_12_12_1", "property": "band gap", "method": {"name": "HSE06, without phonons or spin–orbit coupling, but for the values that name the coupling", "program": "dft", "known_error": "In our tests on nine compounds of Pd, Pt or Ir without moments, none an oxide, fluoride or chloride, HSE06 missed the measured gap by 0.3 eV on average, either way."}, "notes": ["HSE06's band edges were sought on its k-mesh, at points where the ground state's bands lie at or near their edges, and where its own levels pointed to a narrower gap. So a place that symmetry doesn't fix is usually taken from those bands, and is only rough.", "The change that spin–orbit coupling makes to the gap is from HSE06 made self-consistent with it.", "Coordinates of k are in the reciprocal axes of the conventional cell."], "caution": "The crystal's structure or ground state is in some doubt; see the notes after the results.", "structure": {"cell": {"a": 5.078, "b": 7.986, "c": 13.235}, "sites": [["Cu", "4a", 0.033, 0.1142, 0.4435], ["Pt", "4a", 0.0165, 0.6403, 0.7471], ["Sb", "4a", 0.0917, 0.1287, 0.1406], ["Se", "4a", 0.2369, 0.1392, 0.9146], ["Se", "4a", 0.2447, 0.6295, 0.9119], ["Se", "4a", 0.2523, 0.6165, 0.2013]], "relaxed_in": "r²SCAN", "starting_structure": "a calculated one from the Open Quantum Materials Database"}, "values": {"band_gap_eV": 1.03, "gap_type": "indirect, but nearly direct", "valence_top_at": "near k = (0.44, 0.2, 0)", "conduction_bottom_at": "near k = (0.29, 0, 0)", "least_direct_gap_eV": 1.06, "least_direct_gap_at": "near k = (0.31, 0, 0)", "band_gap_with_spin_orbit_eV": 0.94, "least_direct_gap_with_spin_orbit_eV": 0.97}, "ground_state": {"method": "r²SCAN", "program": "dft", "energy_above_hull_meV_per_atom": 20, "band_gap_eV": 0.55, "band_gap_with_spin_orbit_eV": 0.51, "magnetic_order": "none"}, "notes_on_the_results": {"notes": ["At their nearest, the two edges' k-points lie 0.25 Å⁻¹ apart.", "The coupling changes the ground state's gap by at most a third, and on average narrows its direct gaps by under a third of the least one, so the bands are taken not to be inverted by it.", "The remaining notes are on the crystal's structure and ground state.", "The ground state's band edges weren't searched for again with spin–orbit coupling, so its gap with that may be too wide."]}, "run_times": {"this_property": ["HSE06 single point with band energies, 2 runs (24 atoms, bands at 12 k-points): 52 s (18 k-points) and 65 s (30 k-points) on 32 vCPUs (AMD EPYC).", "HSE06 single point with band energies (24 atoms, 8 k-points, bands at 10 k-points): 92 s on 16 vCPUs (Intel Xeon).", "HSE06 single point (24 atoms, 30 k-points): 69 s on 32 vCPUs (Intel Xeon).", "HSE06 single point, 2 runs (24 atoms): 24 s (8 k-points) and 41 s (18 k-points) on 16 vCPUs (AMD EPYC).", "HSE06+SOC single point with band energies (24 atoms, 18 k-points, bands at 3 k-points): 15 min on 32 vCPUs (Intel Xeon).", "Together these used 10 vCPU-hours."]}}